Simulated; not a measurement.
{"formula": "TaPt5Zn4", "space_group": "P4/mmm", "property": "relaxed structure and formation energy", "method": {"name": "r²SCAN", "program": "our DFT code", "known_error": "On alloys and other crystals with few anions or none in our tests, it missed measured formation enthalpies by 0.05 eV per atom and volumes by 1.5% on average. Its competing phases and elements may have used any of our builds. Put on one zero, their energies agreed within 0.13 meV per atom in nine of ten, but about one magnetic run in fifty ended in another state."}, "notes": ["A learned potential took the relaxation's first steps, and DFT finished it. No distortion of lower symmetry was looked for, except any that an order of spins or orbitals brings, so the crystal may be unstable against one.", "The values with spin–orbit coupling rest on a further run, with no atom moved. All the others leave it out. In our tests on six compounds, our DFT code and VASP differed by 0.01 eV per atom on average in the coupling's effect on the formation energy.", "The hull is built from a list of measured and predicted phases of these elements, in the same method. Most of those were relaxed by a learned potential and then loosely by DFT, which in a few left the potential's cell as it was.", "In our tests the cohesive energies of 22 transition metals missed by 0.4 eV per atom on average, and a compound carries its elements' errors in proportion.", "The states at the Fermi level are averaged over about 0.1 eV.", "A label such as Pt1 counts that element's sites, in the structure's order.", "The formation energy is relative to bcc Ta, fcc Pt and hcp Zn.", "Our list of phases has no other structure of this formula, so none was compared."], "structure": {"cell": {"a": 2.849, "c": 17.945}, "sites": [["Ta", "1a", 0, 0, 0], ["Pt", "1d", 0.5, 0.5, 0.5], ["Pt", "2h", 0.5, 0.5, 0.1087], ["Pt", "2h", 0.5, 0.5, 0.3055], ["Zn", "2g", 0, 0, 0.2095], ["Zn", "2g", 0, 0, 0.4028]], "relaxed_in": "r²SCAN", "before_relaxation": {"source": "a calculated one from the Alexandria database", "space_group": "P4/mmm", "cell": {"a": 2.885, "c": 18.038}, "sites": [["Ta", "1a", 0, 0, 0], ["Pt", "1d", 0.5, 0.5, 0.5], ["Pt", "2h", 0.5, 0.5, 0.1077], ["Pt", "2h", 0.5, 0.5, 0.3051], ["Zn", "2g", 0, 0, 0.209], ["Zn", "2g", 0, 0, 0.403]]}}, "values": {"formation_energy_eV_per_atom": -0.65, "energy_above_hull_meV_per_atom": 8, "cohesive_energy_eV_per_atom": 4.87, "band_gap_eV": 0.0, "states_at_fermi_level_per_eV_per_atom": 0.29, "unenhanced_sommerfeld_coefficient_mJ_per_K2_per_mol_of_atoms": 0.69, "density_g_per_cm3": 16.16, "volume_Å3_per_atom": 14.57, "magnetic_order": "none", "formation_energy_with_spin_orbit_eV_per_atom": -0.621, "band_gap_with_spin_orbit_eV": 0.0, "states_at_fermi_level_with_spin_orbit_per_eV_per_atom": 0.3, "dimensions_of_bonding": 3, "is_polar": false, "nearest_neighbours_Å": {"Pt–Zn": 2.65, "Ta–Pt": 2.8}, "neighbours": {"Ta": "8 Pt at 2.80 Å and 4 Ta at 2.85 Å [cuboctahedron]", "Pt1": "8 Zn at 2.66 Å and 4 Pt at 2.85 Å [cuboctahedron]", "Pt2": "4 Zn at 2.71 Å, 4 Ta at 2.80 Å and 4 Pt at 2.85 Å [cuboctahedron]", "Pt3": "8 Zn (4 at 2.65 and 4 at 2.67 Å) and 4 Pt at 2.85 Å [cuboctahedron]", "Zn1": "8 Pt (4 at 2.65 and 4 at 2.71 Å) and 4 Zn at 2.85 Å [cuboctahedron]", "Zn2": "8 Pt (4 at 2.66 and 4 at 2.67 Å) and 4 Zn at 2.85 Å [cuboctahedron]"}, "shortest_distances_of_other_pairs_Å": {"Ta–Zn": 3.76}, "lowest_mixture_of_other_formulas": [{"formula": "PtZn", "space_group": "P4/mmm", "share_of_atoms": 0.6, "formation_energy_eV_per_atom": -0.632, "structure_is_from": "the Materials Project"}, {"formula": "TaPt2Zn", "space_group": "P4/mmm", "share_of_atoms": 0.4, "formation_energy_eV_per_atom": -0.695, "structure_is_from": "Alexandria"}], "energy_above_that_mixture_meV_per_atom": 8}, "notes_on_the_results": {"notes": ["No lower state came from starting with parallel or opposed spins."]}, "run_times": {"relaxation_and_ground_state": ["The learned potential PET-MAD, first guess at the structure, which DFT may not use (10 atoms): 14 s on 4 vCPUs (AMD EPYC).", "Our DFT code, r²SCAN single point, 8 runs: from 9 s (10 atoms, 242 k-points, light settings) to 28 s (20 atoms, 121 k-points, spin-polarised, light settings) on 4 vCPUs (AMD EPYC), summing to 2.1 min.", "Our DFT code, r²SCAN single point, 3 runs (20 atoms, 144 k-points, spin-polarised, light settings): 13 to 40 s each on 16 vCPUs (AMD EPYC), summing to 68 s.", "Our DFT code, r²SCAN relaxation (10 atoms, 324 k-points, 5 steps): 10 s on 16 vCPUs (AMD EPYC).", "Our DFT code, r²SCAN single point with band energies (10 atoms, 392 k-points, bands at 175 k-points): 12 s on 16 vCPUs (AMD EPYC).", "Our DFT code, r²SCAN single point with density of states (10 atoms, 162 k-points, 1,296-point k-mesh for the density of states): 19 s on 4 vCPUs (AMD EPYC).", "Our DFT code, r²SCAN+SOC single point with density of states (10 atoms, 162 k-points, 1,296-point k-mesh for the density of states): 28 s on 16 vCPUs (AMD EPYC).", "Together these used 42 vCPU-minutes."]}}